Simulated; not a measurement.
{"formula": "NbV5Mo6", "space_group": "Immm", "property": "orbital make-up of the electronic states", "method": {"name": "r²SCAN, with Löwdin's projections of the states", "program": "our DFT code", "known_error": "In our tests on 61 crystals, our DFT code and VASP agreed within 0.05 eV on a centre and 1 point on a share nine times in ten, but another choice of orbitals often changes a share by 10 to 60% of itself, and typically moves a centre by 0.1 eV, or by 0.3 for an early metal's d and 0.7 for a metal's p."}, "notes": ["Our DFT code projects the states on free atoms' orbitals, made orthogonal by Löwdin's method, and our own script averages over energy, so counts and shares are approximate.", "A shell's centre is the mean energy of the middle 80% of its filled states, over all its element's atoms, and its marks are the means around their 10% and 90% points. Its count includes its share of the bonds, so a formally empty shell has one too.", "Energies are from the Fermi level, and states are counted down to −17 eV. A shell may have gaps between its marks, so its centre is a mean and needn't be a level. Weight in a distant band can pull a mark far out, and the centre too.", "Densities of states are of both spins, and are converged to about 5%, except beside narrow peaks and in dips. Those at the Fermi level are averaged over about 0.1 eV, so beside a steep edge they take in its tail.", "The rest of the states lies in shells that aren't named, such as most elements' outer s, or in no orbital, as between the atoms. Most metals' empty p shells aren't projected on, so their neighbours' counts and shares take in part of that weight."], "structure": {"cell": {"a": 4.367, "b": 6.173, "c": 13.081}, "sites": [["Nb", "2a", 0, 0, 0], ["V", "2d", 0.5, 0, 0.5], ["V", "4i", 0, 0, 0.3332], ["V", "4j", 0.5, 0, 0.169], ["Mo", "4h", 0, 0.2442, 0.5], ["Mo", "8l", 0, 0.253, 0.169]], "relaxed_in": "r²SCAN", "starting_structure": "a calculated one from the Alexandria database"}, "values": {"filled_shells": {"Nb 4d": {"electrons_per_atom": 4.3, "centre_eV": -2.31, "lower_mark_eV": -4.0, "upper_mark_eV": -0.6}, "V 3d": {"electrons_per_atom": 3.9, "centre_eV": -1.59, "lower_mark_eV": -3.4, "upper_mark_eV": -0.4}, "Mo 4d": {"electrons_per_atom": 5.3, "centre_eV": -2.13, "lower_mark_eV": -3.8, "upper_mark_eV": -0.6}}, "states_at_the_fermi_level_per_eV_per_atom": 0.62, "mean_states_per_eV_per_atom_in_ranges_from_the_fermi_level": {"−1.5 to 0 eV": 1.35, "−0.3 to 0 eV": 0.91, "0 to 0.3 eV": 0.55, "0 to 1.5 eV": 0.6}, "shares_at_the_fermi_level_percent": {"V 3d": 39, "Mo 4d": 36, "Nb 4d": 5, "the rest": 20}, "states_at_the_fermi_level_per_eV_per_atom_of_its_element": {"Nb 4d": 0.36, "V 3d": 0.58, "Mo 4d": 0.45}}, "ground_state": {"method": "r²SCAN", "program": "our DFT code", "energy_above_hull_meV_per_atom": 19, "magnetic_order": "none"}, "notes_on_the_results": {"notes": ["Within 1.5 eV of the Fermi level the density of states, per eV and atom and averaged over about 0.1 eV, is highest (1.75) at −0.55 eV. It stays above half of that from −2.63 to −0.12 eV, which reaches beyond those 1.5 eV. Within 1.5 eV of the Fermi level it is lowest (0.45) at +0.70 eV."]}, "run_times": {"this_property": ["Our DFT code, r²SCAN single point with density of states (12 atoms, 9×9×9 k-mesh, 16×16×16 k-mesh for the density of states): 62 s on 16 vCPUs (AMD EPYC)."]}}